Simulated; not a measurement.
{"title": "Electromigration barriers: the Au vacancy on AuAl(001)", "crystal": {"formula": "AuAl", "structure": "space group P2_1/m", "space group": "P2_1/m (11)", "r²SCAN conventional cell's edges in Å, and its angles": [6.331, 3.42, 6.349, 90.0, 92.222, 90.0]}, "face": "An ideal cut, bare and relaxed, with no search for a reconstruction or segregation. It has Al outermost. Of this plane's 7 ideal cuts it's the lowest in r²SCAN, at the exact composition. Those cuts are all between whole layers. A face with only part of its top layer wasn't among them, and can be lower.", "method": "Plane-wave PAW DFT, in a periodic slab of 156 atoms, 9.3 Å thick, with its lowest layers held, about 15 Å of vacuum and a dipole correction, at the perfect crystal's lattice at 0 K, with no spin–orbit coupling or zero-point energy. The learned potential PET-MAD proposed the starting structures, and gives none of the values. Structures and vibrations are r²SCAN's, without spin, with 0.25 eV of Gaussian smearing and k-points about 0.19 Å⁻¹ apart. Energies are single points on an interpolated mesh that is twice as fine, extrapolated from 0.15 eV of smearing to none, each with a search for lower electronic and magnetic states at 0.31 Å⁻¹. PBEsol and RPBE take those structures, scaled to their own volumes of the crystal. The smooth cutoff's middle is 420 eV in r²SCAN and 360 eV in the others. In our usual cell, of 78 sites, the defect came too near its own image, so the whole search was repeated in this wider one. Forms or routes that had seemed lower in a narrower cell were then tried in this one by DFT, where they fitted (in runs that aren't listed here). The runs below include every cell's, and our tests of size began from the usual cells. The chemical potentials come from a bulk cell of 96 sites. The vibrations of the saddle of hop 2, the saddle of hop 6, the saddle of hop 9, the saddle of hop 10 and the saddle of hop 11 were run separately, in 154 minutes on an H100, and aren't among its listed runs.", "lab_check": "This method missed its lab check. The main method differed from 11 measured barriers of a metal's own adatom, on faces of Al, Cu, Ir, Rh and W, by 22% on average (9 too high), and gave no value for 1 more. Our limit for passing is 20%. Vacancies, formation energies and compounds' faces are unchecked.", "our_tests": "In r²SCAN, on pure metals, larger slabs moved 47 defects' easiest barriers on average by 5% of their mean size (0.29 eV at most, and 8 by over 10%), their formation energies by 10% (0.22 eV, and 22), and 39 activation energies by 4% (0.28 eV, and 7). Denser k-points moved barriers and activation energies by under 1% on average, and δD's prefactor by up to twofold. Compounds' faces weren't tested so. A search can miss a lower form or route. ", "about": "As this defect travels it carries 1 Au atom the other way. A migration barrier is the highest saddle of the lowest route found on which the defect advances without end, over the lowest form that has the same atoms, which needn't lie on that route. How much it carries depends on its number too, so the activation energy adds its formation energy, with atoms taken from or given to the bulk. That is an effective energy at 300 °C, with the chemical potentials that the bulk's single defects set at the exact composition. δD is its number per area in equilibrium, with its vibrations' entropy, times its diffusion coefficient and an atom's volume, on a terrace with no steps or thermal expansion. Neither δD nor the activation energy is given where it forms for under 0.15 eV in this slab, since a face with so cheap a defect wouldn't stay as it was cut. Rates are from classical harmonic transition-state theory, with the forms in equilibrium with each other, and are poor for barriers under about 0.15 eV. All methods use r²SCAN's vibrations of all the free atoms, in which any mode under 0.3 THz counts as that, but for a saddle's unstable one. Diffusion is that of a walk on the listed hops. A hop with no prefactor of its own takes that of r²SCAN's limiting one, and a form with no vibrations of its own takes the entropy of r²SCAN's lowest. The walk's count of parallel paths can be threefold off. The temperatures stand for a working chip, an accelerated test and the hottest step in making its wiring, at zero pressure. The current's force isn't calculated here. Lengths are in Å, volumes in Å³, charges in e and moments in μB. Bader charges are rough, and are left out where the program found their basins unstable. In r²SCAN the Au vacancy on (001) rests at 0 K as Au vacancy, Al on Au's site and Au on Al's site, which is 0.69 eV lower, and its barrier counts from there.", "search": {"about": "The potential tried hops of near atoms of either element into an empty site, and of two in a chain where one alone fell back. The defect had to stay within about 5 Å across, with at most three further misplaced atoms or empty sites, and no deeper than 1.6 Å. It sought no saddle over 7 eV. r²SCAN screened the likely hops by single points, and refined the lowest routes by climbing-image elastic bands.", "on the potential": {"forms": 68, "elastic bands": 529}, "in r²SCAN": {"single points": 65, "relaxations": 27, "elastic bands": 27}}, "supercell": [[10.2602, -12.6613, 0.0], [10.2602, 12.6613, 0.0], [0.0, 0.0, 25.0]], "top layers of the clean face, in r²SCAN": {"Al": {"mean Bader charge": 1.56}, "Au": {"mean Bader charge": -1.72}}, "forms, with energies over each method's lowest": [{"form": 1, "energy, eV": {"r²SCAN": 0.0, "PBEsol": 0.0, "RPBE": 0.0}, "in r²SCAN": {"parts": [{"part": "Au vacancy", "site's depth under the top": 0.9, "neighbours": {"Al": "1 at 2.03, 1 at 2.30, 1 at 2.51", "Au": "1 at 2.45, 1 at 2.92, 1 at 3.09"}, "neighbours in the perfect cell": {"Al": "3 at 2.54, 1 at 2.61", "Au": "2 at 2.93"}, "neighbours' mean Bader charges": {"Al": 1.87, "Au": -1.99}}, {"part": "Al on Au's site", "site's depth under the top": 1.0, "neighbours": {"Au": "1 at 2.46, 1 at 2.52, 1 at 2.54", "Al": "1 at 2.93"}, "Bader charge": 1.6}, {"part": "Au on Al's site", "site's depth under the top": 0.0, "neighbours": {"Al": "1 at 2.49, 1 at 2.52, 1 at 2.56, 1 at 2.60, 1 at 2.95", "Au": "1 at 2.81"}, "Bader charge": -2.06}], "the parts' distances from each other, from an antisite's lattice site": [4.31, 2.54, 2.52], "other atoms far off any site, with that distance": [["Al", 1.3], ["Au", 1.2], ["Al", 0.77], ["Al", 0.69]], "structure": {"elements, in order": "Al36Au24Al48Au47", "positions": [[11.1152, -9.4835, 6.5], [2.565, 0.2073, 7.4038], [11.1152, -7.0304, 9.6818], [4.2751, 3.1778, 6.5], [5.9851, 0.2073, 7.4038], [14.5353, -7.0304, 9.6818], [7.6951, -3.1529, 6.5], [9.4052, -6.1234, 7.4038], [7.6951, -0.6998, 9.6818], [7.6951, 3.1778, 6.5], [9.4052, 0.2073, 7.4038], [7.6951, 5.6309, 9.6818], [17.9553, -3.1529, 6.5], [9.4052, 6.538, 7.4038], [17.9553, -0.6998, 9.6818], [11.1152, -3.1529, 6.5], [12.8252, -6.1234, 7.4038], [11.1152, -0.6998, 9.6818], [11.1152, 3.1778, 6.5], [12.8252, 0.2073, 7.4038], [11.1152, 5.6309, 9.6818], [11.1152, 9.5085, 6.5], [12.8252, 6.538, 7.4038], [0.855, -0.6998, 9.6818], [14.5353, -3.1529, 6.5], [5.9851, 6.538, 7.4038], [14.5353, -0.6998, 9.6818], [14.5353, 3.1778, 6.5], [16.2453, 0.2073, 7.4038], [14.5353, 5.6309, 9.6818], [4.2751, -3.1529, 6.5], [5.9851, -6.1234, 7.4038], [4.2751, -0.6998, 9.6818], [7.6951, -9.4835, 6.5], [19.6654, 0.2073, 7.4038], [7.6951, -7.0304, 9.6818], [12.8252, -8.5402, 8.4193], [11.1152, -10.9442, 8.6662], [5.9851, 4.1211, 8.4193], [4.2751, 1.7171, 8.6662], [9.4052, -2.2096, 8.4193], [7.6951, -4.6136, 8.6662], [9.4052, 4.1211, 8.4193], [7.6951, 1.7171, 8.6662], [9.4052, 10.4518, 8.4193], [7.6951, 8.0478, 8.6662], [12.8252, -2.2096, 8.4193], [11.1152, -4.6136, 8.6662], [12.8252, 4.1211, 8.4193], [11.1152, 1.7171, 8.6662], [2.565, -2.2096, 8.4193], [11.1152, 8.0478, 8.6662], [16.2453, -2.2096, 8.4193], [14.5353, -4.6136, 8.6662], [16.2453, 4.1211, 8.4193], [14.5353, 1.7171, 8.6662], [5.9851, -2.2096, 8.4193], [4.2751, -4.6136, 8.6662], [9.4052, -8.5402, 8.4193], [17.9553, 1.7171, 8.6662], [2.5364, 2.6274, 10.5554], [11.2195, -9.3695, 12.9643], [2.1085, 0.1536, 13.9207], [10.9414, -7.0747, 15.6343], [5.9763, 2.4731, 10.5838], [4.2452, 3.3606, 12.7762], [5.9974, 1.0327, 13.615], [14.7594, -6.9718, 15.9047], [9.3986, -3.8211, 10.621], [7.6794, -2.9904, 12.9345], [9.4113, -5.8547, 13.3582], [7.4088, -0.6446, 15.5951], [9.406, 2.6729, 10.5681], [7.6893, 3.373, 12.9167], [9.3583, 0.2034, 13.7257], [7.4443, 5.5702, 15.7497], [9.3984, 9.0042, 10.5952], [17.9123, -2.9927, 12.8909], [9.4093, 6.6733, 13.9208], [18.2173, -0.6514, 15.6279], [12.8423, -3.5212, 10.6095], [11.1015, -2.9727, 12.9469], [12.8732, -5.8544, 13.9147], [11.3161, -0.6892, 15.588], [12.8228, 2.4899, 10.5856], [11.1042, 3.3653, 12.8759], [12.8149, 0.9283, 13.6351], [11.3386, 5.6518, 15.8396], [12.816, 8.8765, 10.6352], [11.1124, 9.6971, 12.9231], [12.8589, 6.5165, 13.5046], [-0.9742, -3.2604, 15.5777], [16.2384, -3.8175, 10.6181], [14.5583, -2.975, 12.9539], [5.8518, 6.4754, 13.4708], [14.3492, -0.7002, 15.5858], [16.3096, 2.6206, 10.5933], [14.5343, 3.3509, 12.8529], [16.3089, 0.1822, 13.7096], [14.3343, 5.6138, 15.8536], [5.9549, -3.5306, 10.6087], [4.2636, -2.9773, 12.9444], [5.972, -5.9563, 13.9172], [4.4943, -0.6684, 15.3488], [9.413, -10.1133, 10.5927], [7.7234, -9.2926, 12.923], [19.8154, 1.0906, 13.8523], [7.98, -7.1604, 15.6249], [0.9016, 0.9939, 11.7289], [12.7801, -7.7129, 11.7217], [12.9183, -8.3752, 14.7925], [4.1752, 0.982, 11.6874], [5.9918, 4.8702, 11.5172], [5.8565, 3.8545, 14.7519], [3.8358, 1.7171, 14.8138], [7.5195, -5.2934, 11.6706], [9.4011, -1.4565, 11.6436], [9.3557, -2.1624, 14.8445], [7.9084, -4.6997, 15.0016], [7.7947, 1.0047, 11.6915], [9.3892, 4.9466, 11.7872], [9.4317, 4.236, 14.9449], [7.9153, 1.8015, 15.0906], [7.7701, 7.3264, 11.7411], [9.3781, 11.2648, 11.8715], [10.3413, 11.6207, 15.0249], [7.4135, 7.9532, 14.8994], [11.2808, -5.2746, 11.6729], [12.822, -1.3056, 12.0005], [12.828, -2.5701, 15.0135], [10.8962, -4.6361, 14.9983], [11.0107, 1.0026, 11.7018], [12.8288, 4.8865, 11.5441], [12.8245, 3.8982, 14.7717], [10.8755, 1.7558, 15.0375], [11.0149, 7.3393, 11.7401], [2.5591, -1.4134, 11.6828], [2.6052, -2.2605, 14.8253], [11.3367, 8.0281, 14.9803], [14.3928, -5.2943, 11.6906], [16.2368, -1.4374, 11.6235], [16.3338, -2.1607, 14.8707], [14.7912, -4.6019, 15.034], [14.6308, 0.9965, 11.6931], [16.2509, 4.9342, 11.763], [16.2152, 4.2252, 14.8607], [14.7706, 1.7356, 15.0094], [14.6469, 7.3678, 11.709], [5.965, -1.2985, 12.015], [6.0087, -2.63, 15.0384], [4.059, -4.6884, 14.9983], [17.987, 0.9912, 11.786], [9.4496, -7.7721, 11.6707], [9.5493, -9.0055, 14.8198], [17.6835, 1.7777, 15.1205]]}}}, {"form": 2, "energy, eV": {"r²SCAN": 0.55, "PBEsol": 0.63, "RPBE": 0.49}, "in r²SCAN": {"parts": [{"part": "Al vacancy", "site's depth under the top": 0.0}, {"part": "Al on Au's site", "site's depth under the top": 1.0}], "the parts' distances from each other, from an antisite's lattice site": [2.52], "other atoms far off any site, with that distance": [["Al", 0.86]]}}, {"form": 3, "energy, eV": {"r²SCAN": 0.59, "PBEsol": 0.69}, "in r²SCAN": {"parts": [{"part": "Al vacancy", "site's depth under the top": 0.0}, {"part": "Al on Au's site", "site's depth under the top": 1.0}], "the parts' distances from each other, from an antisite's lattice site": [2.52]}}, {"form": 4, "energy, eV": {"r²SCAN": 0.6, "PBEsol": 0.7, "RPBE": 0.57}, "in r²SCAN": {"parts": [{"part": "Al vacancy", "site's depth under the top": 2.1}, {"part": "Al on Au's site", "site's depth under the top": 0.9}], "the parts' distances from each other, from an antisite's lattice site": [2.55], "other atoms far off any site, with that distance": [["Au", 0.81], ["Al", 0.79], ["Al", 0.7], ["Al", 0.62], ["Al", 0.61]]}}, {"form": 5, "energy, eV": {"r²SCAN": 0.69, "PBEsol": 0.77, "RPBE": 0.69}, "in r²SCAN": {"parts": [{"part": "Au vacancy", "site's depth under the top": 0.9}], "other atoms far off any site, with that distance": [["Al", 1.29], ["Al", 0.61]]}}, {"form": 6, "energy, eV": {"PBEsol": 0.88, "RPBE": 0.76}, "in r²SCAN": {"parts": [{"part": "Au vacancy", "site's depth under the top": 0.9}], "other atoms far off any site, with that distance": [["Al", 1.17]]}}, {"form": 7, "energy, eV": {"r²SCAN": 0.75, "PBEsol": 0.87, "RPBE": 0.75}, "in r²SCAN": {"parts": [{"part": "Al vacancy", "site's depth under the top": 2.1}, {"part": "Al on Au's site", "site's depth under the top": 0.9}], "the parts' distances from each other, from an antisite's lattice site": [2.55], "other atoms far off any site, with that distance": [["Al", 1.04]]}}, {"form": 8, "energy, eV": {"r²SCAN": 0.86, "PBEsol": 1.04, "RPBE": 0.77}, "in r²SCAN": {"parts": [{"part": "Al vacancy", "site's depth under the top": 0.0}, {"part": "Al vacancy", "site's depth under the top": 0.0}, {"part": "Al on Au's site", "site's depth under the top": 1.0}, {"part": "Al on Au's site", "site's depth under the top": 1.0}, {"part": "Au adatom", "height over the top": -0.22, "straight beneath": "no atom", "neighbours": {"Al": "1 at 2.41, 2 at 2.54, 1 at 2.63", "Au": "1 at 2.66"}}], "the parts' distances from each other, from an antisite's lattice site": [6.84, 2.52, 5.45, 3.93, 5.45, 2.52, 3.93, 3.42, 1.9, 1.9], "other atoms far off any site, with that distance": [["Al", 0.75], ["Al", 0.75], ["Al", 0.67], ["Al", 0.67]]}}, {"form": 9, "energy, eV": {"r²SCAN": 0.87, "PBEsol": 0.87, "RPBE": 0.75}, "in r²SCAN": {"parts": [{"part": "Au vacancy", "site's depth under the top": 1.0}], "other atoms far off any site, with that distance": [["Al", 0.69], ["Al", 0.67], ["Al", 0.67]]}}, {"form": 10, "energy, eV": {"PBEsol": 0.96, "RPBE": 0.81}, "in r²SCAN": {"parts": [{"part": "Au vacancy", "site's depth under the top": 1.0}], "other atoms far off any site, with that distance": [["Al", 0.71], ["Al", 0.64], ["Al", 0.64]]}}, {"form": 11, "energy, eV": {"r²SCAN": 0.92, "PBEsol": 1.05, "RPBE": 0.83}, "in r²SCAN": {"parts": [{"part": "Al vacancy", "site's depth under the top": 0.0}, {"part": "Al on Au's site", "site's depth under the top": 1.0}], "the parts' distances from each other, from an antisite's lattice site": [2.52], "other atoms far off any site, with that distance": [["Al", 1.75], ["Al", 0.79], ["Al", 0.78]]}}], "hops, with energies likewise": [{"hop": 1, "from form": 7, "to form": 4, "moves": ["Au goes 0.85 Å", "Al goes 0.74 Å"], "saddle, eV": {"r²SCAN": 0.75, "PBEsol": 0.87}}, {"hop": 2, "from form": 6, "to form": 4, "moves": ["Au goes 0.98 Å", "Al goes 0.88 Å"], "saddle, eV": {"r²SCAN": 0.76, "PBEsol": 0.93, "RPBE": 0.77}, "r²SCAN Vineyard prefactor from form 1, THz": 32.0}, {"hop": 3, "from form": 6, "to form": 4, "moves": ["Al goes 1.73 Å, from Al's site to Au's site", "Al goes 1.36 Å, from off the sites to Al's site"], "saddle, eV": {"r²SCAN": 0.83, "PBEsol": 0.85}}, {"hop": 4, "from form": 6, "to form": 6, "moves": ["Al goes 1.39 Å, from Al's site to off the sites", "Al goes 1.39 Å, from off the sites to Al's site"], "saddle, eV": {"r²SCAN": 0.9, "PBEsol": 0.95, "RPBE": 0.85}, "note": "To within 0.15 Å, its saddle is also that of hop 5, and they share its rate in the diffusion."}, {"hop": 5, "from form": 7, "to form": 6, "moves": ["Al goes 1.49 Å, from off the sites to Al's site", "Al goes 1.41 Å, from Al's site to off the sites"], "saddle, eV": {"r²SCAN": 0.9, "PBEsol": 0.95, "RPBE": 0.85}, "note": "To within 0.15 Å, its saddle is also that of hop 4, and they share its rate in the diffusion."}, {"hop": 6, "from form": 9, "to form": 3, "moves": ["Al goes 1.82 Å, from Al's site to Au's site"], "saddle, eV": {"r²SCAN": 0.88, "PBEsol": 0.88, "RPBE": 0.76}, "r²SCAN Vineyard prefactor from form 1, THz": 7.6}, {"hop": 7, "from form": 10, "to form": 3, "moves": ["Al goes 1.86 Å, from Al's site to Au's site"], "saddle, eV": {"r²SCAN": 0.92, "PBEsol": 0.97, "RPBE": 0.82}}, {"hop": 8, "from form": 3, "to form": 4, "moves": ["Al goes 2.1 Å, from Au's site to Al's site", "Au goes 2.06 Å, from Au's site to Au's site", "Al goes 1.76 Å, from Al's site to Au's site"], "saddle, eV": {"PBEsol": 1.06, "RPBE": 0.88}, "r²SCAN Vineyard prefactor from form 1, THz": 0.79}, {"hop": 9, "from form": 2, "to form": 11, "moves": ["Al goes 1.77 Å, from Al's site to off the sites"], "saddle, eV": {"r²SCAN": 1.05, "PBEsol": 1.14}, "r²SCAN Vineyard prefactor from form 1, THz": 86.0}, {"hop": 10, "from form": 2, "to form": 11, "moves": ["Al goes 2.1 Å, from Al's site to off the sites"], "saddle, eV": {"r²SCAN": 1.08, "PBEsol": 1.17, "RPBE": 0.94}, "r²SCAN Vineyard prefactor from form 1, THz": 140.0}, {"hop": 11, "from form": 2, "to form": 8, "moves": ["Au goes 1.9 Å, from Au's site to off the sites", "Al goes 1.72 Å, from Al's site to Au's site", "Al goes 1.21 Å, from off the sites to Al's site"], "saddle, eV": {"r²SCAN": 1.1, "PBEsol": 1.2, "RPBE": 0.96}, "r²SCAN Vineyard prefactor from form 1, THz": 85.0}, {"hop": 12, "from form": 1, "to form": 6, "moves": ["Al goes 2.89 Å, from off the sites to Al's site", "Au goes 1.93 Å, from off the sites to Au's site", "Al swings aside and back"], "saddle, eV": {"r²SCAN": 1.13, "PBEsol": 1.19, "RPBE": 1.03}, "r²SCAN Vineyard prefactor from form 1, THz": 8.8}, {"hop": 13, "from form": 10, "to form": 1, "moves": ["Au goes 3.03 Å, from Au's site to off the sites", "Al goes 2.87 Å, from Al's site to off the sites"], "saddle, eV": {"PBEsol": 1.18, "RPBE": 0.88}, "r²SCAN Vineyard prefactor from form 1, THz": 83.0}], "directions": {"along [010]": {"the hops in one period of r²SCAN's route, each in some orientation and sense": [8, 2, 3, 8, 6, 6], "limiting hop": {"r²SCAN": 8, "PBEsol": 8, "RPBE": 8}, "migration barrier, eV": {"PBEsol": 1.06, "RPBE": 0.88}, "form 1 isn't on this route, whose barrier from its own lowest form is, in eV": {"r²SCAN": 0.4, "PBEsol": 0.37, "RPBE": 0.35}, "each method's limiting saddle over the plain Au vacancy on (001), eV": {"r²SCAN": 0.3, "PBEsol": 0.29, "RPBE": 0.19}, "limiting saddle, in r²SCAN": {"moving atoms": [{"element": "Al", "off the straight line": 0.22, "neighbours": {"Au": "1 at 2.55, 1 at 2.57", "Al": "1 at 2.60, 1 at 2.72, 1 at 2.86, 1 at 3.01"}, "Bader charge": 0.67}, {"element": "Au", "off the straight line": 0.24, "neighbours": {"Al": "1 at 2.57, 1 at 2.59, 2 at 2.64", "Au": "1 at 2.76, 1 at 2.91"}, "Bader charge": -1.36}, {"element": "Al", "off the straight line": 0.16, "neighbours": {"Au": "1 at 2.52, 1 at 2.59, 1 at 2.63, 1 at 2.91", "Al": "1 at 2.67, 1 at 2.82, 1 at 2.94, 1 at 2.97"}, "Bader charge": 1.41}], "structure": {"elements, in order": "Al36Au24Al48Au47", "positions": [[11.1152, -9.4835, 6.5], [2.565, 0.2073, 7.4038], [11.1152, -7.0304, 9.6818], [4.2751, 3.1778, 6.5], [5.9851, 0.2073, 7.4038], [14.5353, -7.0304, 9.6818], [7.6951, -3.1529, 6.5], [9.4052, -6.1234, 7.4038], [7.6951, -0.6998, 9.6818], [7.6951, 3.1778, 6.5], [9.4052, 0.2073, 7.4038], [7.6951, 5.6309, 9.6818], [17.9553, -3.1529, 6.5], [9.4052, 6.538, 7.4038], [17.9553, -0.6998, 9.6818], [11.1152, -3.1529, 6.5], [12.8252, -6.1234, 7.4038], [11.1152, -0.6998, 9.6818], [11.1152, 3.1778, 6.5], [12.8252, 0.2073, 7.4038], [11.1152, 5.6309, 9.6818], [11.1152, 9.5085, 6.5], [12.8252, 6.538, 7.4038], [0.855, -0.6998, 9.6818], [14.5353, -3.1529, 6.5], [5.9851, 6.538, 7.4038], [14.5353, -0.6998, 9.6818], [14.5353, 3.1778, 6.5], [16.2453, 0.2073, 7.4038], [14.5353, 5.6309, 9.6818], [4.2751, -3.1529, 6.5], [5.9851, -6.1234, 7.4038], [4.2751, -0.6998, 9.6818], [7.6951, -9.4835, 6.5], [19.6654, 0.2073, 7.4038], [7.6951, -7.0304, 9.6818], [12.8252, -8.5402, 8.4193], [11.1152, -10.9442, 8.6662], [5.9851, 4.1211, 8.4193], [4.2751, 1.7171, 8.6662], [9.4052, -2.2096, 8.4193], [7.6951, -4.6136, 8.6662], [9.4052, 4.1211, 8.4193], [7.6951, 1.7171, 8.6662], [9.4052, 10.4518, 8.4193], [7.6951, 8.0478, 8.6662], [12.8252, -2.2096, 8.4193], [11.1152, -4.6136, 8.6662], [12.8252, 4.1211, 8.4193], [11.1152, 1.7171, 8.6662], [2.565, -2.2096, 8.4193], [11.1152, 8.0478, 8.6662], [16.2453, -2.2096, 8.4193], [14.5353, -4.6136, 8.6662], [16.2453, 4.1211, 8.4193], [14.5353, 1.7171, 8.6662], [5.9851, -2.2096, 8.4193], [4.2751, -4.6136, 8.6662], [9.4052, -8.5402, 8.4193], [17.9553, 1.7171, 8.6662], [2.5437, 2.7006, 10.5943], [11.094, -9.3402, 12.9508], [2.5382, 0.2937, 13.866], [11.3178, -6.9134, 15.6433], [5.9926, 2.5548, 10.582], [4.2356, 3.3781, 12.7407], [5.3305, 1.1894, 14.1344], [13.7733, -7.5844, 15.1145], [9.3971, -3.7072, 10.5721], [7.6806, -2.9968, 12.8506], [9.4483, -6.1479, 13.6572], [7.284, -0.6033, 15.4739], [9.3909, 2.6143, 10.5892], [7.6997, 3.405, 12.8593], [9.3949, 0.3401, 13.7566], [7.6448, 5.484, 15.6162], [9.3734, 8.819, 10.5805], [18.0156, -2.9968, 12.8715], [9.4525, 6.6796, 13.7587], [18.3524, -0.525, 16.0204], [12.8139, -3.769, 10.5743], [11.0617, -2.9251, 12.845], [12.9288, -5.4024, 13.7332], [11.1072, -0.6873, 15.8034], [12.8803, 2.5084, 10.5982], [11.1682, 3.3303, 12.8444], [12.7523, 0.204, 13.6228], [11.1433, 5.6854, 15.9113], [12.8156, 8.9627, 10.5907], [11.074, 9.6701, 12.8711], [12.773, 6.4715, 13.6689], [0.6401, -0.6625, 15.9029], [16.2922, -3.6745, 10.5952], [14.5246, -2.9414, 12.8384], [5.6571, 6.4635, 13.8273], [14.5389, -0.8028, 15.6944], [16.2307, 2.7176, 10.6289], [14.5294, 3.3442, 12.951], [16.433, 0.4584, 13.9605], [14.7012, 5.5927, 15.6138], [5.9591, -3.7068, 10.608], [4.235, -2.9763, 12.9389], [5.9859, -5.4283, 13.7152], [4.4574, -0.9362, 15.498], [9.4058, -10.1377, 10.6089], [7.718, -9.2915, 12.9348], [19.6859, 0.1822, 13.5431], [7.5431, -7.093, 15.6173], [0.9365, 1.0048, 11.7137], [12.7491, -7.6439, 12.0492], [10.9382, -10.9646, 14.994], [4.2584, 1.0151, 11.736], [5.9822, 4.9377, 11.6479], [5.7999, 3.9975, 14.758], [3.3172, 2.5181, 15.066], [7.7166, -5.3235, 11.6896], [9.3385, -1.3725, 11.708], [9.2539, -2.092, 14.8437], [8.0076, -4.6832, 15.094], [7.7159, 1.0209, 11.722], [9.4197, 4.9489, 11.7294], [9.5314, 4.0661, 14.8458], [7.6631, 1.8058, 14.8599], [7.6374, 7.3057, 11.7683], [9.4064, 11.2169, 11.5438], [9.3684, 10.2559, 14.8257], [7.5106, 7.9077, 14.831], [11.0788, -5.309, 11.6998], [12.8365, -1.4022, 11.6071], [12.7598, -2.3074, 14.8015], [10.8994, -4.4883, 14.9704], [11.0844, 0.9919, 11.68], [12.8677, 4.8846, 11.6031], [12.8087, 4.0829, 14.8728], [11.1762, 1.6985, 14.9386], [11.1437, 7.3211, 11.7122], [2.5667, -1.3932, 11.7502], [2.4072, -2.1866, 14.9034], [11.2126, 8.0269, 14.9803], [14.5815, -5.3079, 11.6422], [16.2767, -1.3872, 11.8482], [16.5925, -2.0087, 14.9828], [14.8695, -4.2292, 14.9942], [14.6356, 0.9985, 11.7605], [16.2281, 4.9975, 11.9423], [16.2501, 3.7422, 15.0099], [14.3688, 1.6072, 14.9211], [14.4859, 7.3527, 11.7087], [5.95, -1.3755, 11.7705], [6.0475, -2.7142, 14.8381], [3.9467, -4.6419, 15.0551], [17.8776, 1.0247, 11.7214], [9.4063, -7.768, 11.6105], [9.5355, -8.4787, 14.8421], [18.3114, 1.7856, 15.0386]]}}}, "across [010]": {"the hops in one period of r²SCAN's route, each in some orientation and sense": [13, 12, 2, 8, 7], "limiting hop": {"r²SCAN": 13, "PBEsol": 12, "RPBE": 12}, "migration barrier, eV": {"PBEsol": 1.19, "RPBE": 1.03}, "each method's limiting saddle over the plain Au vacancy on (001), eV": {"r²SCAN": 0.46, "PBEsol": 0.42, "RPBE": 0.34}, "limiting saddle, in r²SCAN": {"moving atoms": [{"element": "Au", "off the straight line": 0.65, "neighbours": {"Al": "1 at 2.46, 1 at 2.50, 1 at 2.63", "Au": "1 at 3.11"}}, {"element": "Al", "off the straight line": 0.31, "neighbours": {"Al": "1 at 2.58, 1 at 2.82, 1 at 3.13", "Au": "2 at 2.63, 1 at 2.79, 1 at 2.94"}}], "structure": {"elements, in order": "Al36Au24Al48Au47", "positions": [[11.1152, -9.4835, 6.5], [2.565, 0.2073, 7.4038], [11.1152, -7.0304, 9.6818], [4.2751, 3.1778, 6.5], [5.9851, 0.2073, 7.4038], [14.5353, -7.0304, 9.6818], [7.6951, -3.1529, 6.5], [9.4052, -6.1234, 7.4038], [7.6951, -0.6998, 9.6818], [7.6951, 3.1778, 6.5], [9.4052, 0.2073, 7.4038], [7.6951, 5.6309, 9.6818], [17.9553, -3.1529, 6.5], [9.4052, 6.538, 7.4038], [17.9553, -0.6998, 9.6818], [11.1152, -3.1529, 6.5], [12.8252, -6.1234, 7.4038], [11.1152, -0.6998, 9.6818], [11.1152, 3.1778, 6.5], [12.8252, 0.2073, 7.4038], [11.1152, 5.6309, 9.6818], [11.1152, 9.5085, 6.5], [12.8252, 6.538, 7.4038], [0.855, -0.6998, 9.6818], [14.5353, -3.1529, 6.5], [5.9851, 6.538, 7.4038], [14.5353, -0.6998, 9.6818], [14.5353, 3.1778, 6.5], [16.2453, 0.2073, 7.4038], [14.5353, 5.6309, 9.6818], [4.2751, -3.1529, 6.5], [5.9851, -6.1234, 7.4038], [4.2751, -0.6998, 9.6818], [7.6951, -9.4835, 6.5], [19.6654, 0.2073, 7.4038], [7.6951, -7.0304, 9.6818], [12.8252, -8.5402, 8.4193], [11.1152, -10.9442, 8.6662], [5.9851, 4.1211, 8.4193], [4.2751, 1.7171, 8.6662], [9.4052, -2.2096, 8.4193], [7.6951, -4.6136, 8.6662], [9.4052, 4.1211, 8.4193], [7.6951, 1.7171, 8.6662], [9.4052, 10.4518, 8.4193], [7.6951, 8.0478, 8.6662], [12.8252, -2.2096, 8.4193], [11.1152, -4.6136, 8.6662], [12.8252, 4.1211, 8.4193], [11.1152, 1.7171, 8.6662], [2.565, -2.2096, 8.4193], [11.1152, 8.0478, 8.6662], [16.2453, -2.2096, 8.4193], [14.5353, -4.6136, 8.6662], [16.2453, 4.1211, 8.4193], [14.5353, 1.7171, 8.6662], [5.9851, -2.2096, 8.4193], [4.2751, -4.6136, 8.6662], [9.4052, -8.5402, 8.4193], [17.9553, 1.7171, 8.6662], [2.485, 2.8961, 10.6698], [10.9964, -9.3412, 13.0098], [2.526, 0.4545, 13.893], [11.3203, -7.162, 15.476], [6.0175, 2.5066, 10.5974], [4.3497, 3.3414, 12.7956], [5.8957, 0.465, 13.4768], [13.7112, -8.0738, 15.164], [9.4475, -3.6734, 10.6019], [7.6599, -2.9538, 12.8895], [9.306, -6.1683, 13.7134], [7.4612, -0.6911, 15.7648], [9.3902, 2.7896, 10.6051], [7.7419, 3.3601, 12.948], [9.4154, 0.3795, 13.9412], [7.9852, 5.6384, 15.4372], [9.419, 8.8567, 10.5882], [17.9175, -2.9872, 12.9032], [9.4064, 7.3843, 13.6793], [18.0597, -0.7839, 15.7443], [12.7908, -3.806, 10.5839], [11.1776, -2.9719, 12.9629], [12.9728, -5.3451, 13.8292], [11.4266, -0.9027, 15.6022], [12.8221, 2.5097, 10.6169], [11.1268, 3.322, 12.9351], [12.8578, 0.4513, 13.3607], [10.8743, 5.7164, 15.6297], [12.819, 9.0035, 10.5705], [11.1454, 9.7017, 12.89], [12.8075, 6.5182, 13.7108], [0.7218, -0.7366, 15.7983], [16.2344, -3.7067, 10.5652], [14.5259, -3.0068, 12.8523], [5.9172, 6.5577, 13.6311], [14.2591, -0.7211, 15.7545], [16.2776, 2.7611, 10.5956], [14.5303, 3.3355, 12.9622], [16.154, 0.3652, 13.8772], [14.7295, 5.6182, 15.5974], [5.9748, -3.7663, 10.5884], [4.2677, -2.9763, 12.8608], [5.9844, -5.479, 13.6191], [4.4562, -0.4983, 15.7738], [9.4033, -10.1387, 10.6158], [7.685, -9.3065, 12.8982], [19.6872, 0.2213, 13.5195], [7.439, -6.9626, 15.6834], [0.9741, 1.0421, 11.6987], [12.7663, -7.6429, 12.4116], [10.8441, -10.9784, 15.0201], [4.1109, 1.0636, 11.6413], [6.0201, 4.8961, 11.5991], [6.0241, 4.1794, 14.7601], [4.3002, 1.9332, 14.9875], [7.7565, -5.3074, 11.672], [9.4226, -1.3981, 11.8051], [9.3691, -2.1256, 14.8658], [7.8651, -4.539, 15.0465], [7.834, 1.0309, 11.7251], [9.4273, 5.0253, 11.9937], [9.5128, 3.7022, 15.0482], [7.5026, 1.6963, 15.005], [7.6464, 7.336, 11.69], [9.3953, 11.2236, 11.588], [9.4094, 10.2062, 14.7964], [7.319, 8.0927, 15.0531], [11.0683, -5.3359, 11.7553], [12.8141, -1.43, 11.6165], [13.0357, -2.7901, 14.8995], [10.8274, -4.6557, 15.0184], [10.9548, 1.0376, 11.675], [12.8378, 4.8703, 11.6466], [12.7689, 4.1559, 14.858], [11.3583, 1.5873, 15.0162], [11.2007, 7.3356, 11.7019], [2.5705, -1.3625, 11.7757], [2.6507, -2.0556, 14.8777], [11.4003, 8.1408, 15.0747], [14.5593, -5.3466, 11.7042], [16.2504, -1.4014, 11.7427], [16.1241, -2.15, 14.8419], [14.7287, -5.6845, 15.5779], [14.6985, 1.0338, 11.6596], [16.212, 5.0086, 11.926], [16.2917, 3.7706, 14.9799], [14.3186, 1.7035, 15.037], [14.4482, 7.3433, 11.68], [5.9779, -1.3785, 11.6404], [5.8896, -2.3652, 14.8012], [4.0713, -4.5933, 15.0098], [17.853, 1.0179, 11.7117], [9.4136, -7.7612, 11.6237], [9.3103, -8.5468, 14.8777], [18.0932, 1.5994, 14.9274]]}}}}, "in a cell of 78 sites, which isn't used": {"effective formation energy, eV": {"r²SCAN": -0.03, "PBEsol": 0.08, "RPBE": -0.08}, "migration barrier, eV": {"along [010]": {"PBEsol": 0.71, "RPBE": 0.66}, "across [010]": {"PBEsol": 0.8, "RPBE": 0.86}}}, "in a cell of 104 sites, which isn't used": {"effective formation energy, eV": {"PBEsol": -0.29, "RPBE": -0.5}, "migration barrier, eV": {"along [010]": {"PBEsol": 0.95, "RPBE": 0.92}, "across [010]": {"PBEsol": 1.24, "RPBE": 1.26}}}, "for reference, copper's vacancy on (111), calculated alike": {"migration barrier, eV": {"PBEsol": 0.75, "RPBE": 0.63}, "activation energy, with its formation, eV": {"r²SCAN": 1.61, "PBEsol": 1.68, "RPBE": 1.35}}, "doubts": ["No wider cell was run, for its cost.", "In r²SCAN the Al vacancy on (001) forms for under 0.15 eV, so in equilibrium this face wouldn't stay as it was cut.", "In r²SCAN the Au vacancy on (001) forms for under 0.15 eV, so in equilibrium this face wouldn't stay as it was cut.", "Some of these results are doubtful; see the notes after them."], "notes_on_the_results": {"doubts": ["The potential's search left paths untried or unsettled that might be lower.", "On the potential it also had a lower form that was too wide, deep or tangled to be followed.", "Its lowest form, or one on its route, disturbs atoms half a cell apart, and so feels its own image. A larger cell could change its energies by more than in our tests. ", "That may come from the cell, or from a form or route that one search missed.", "In r²SCAN the Al adatom on (001) forms for under 0.15 eV, so in equilibrium this face wouldn't stay as it was cut."]}, "run_times": ["r²SCAN relaxation of the crystal, and its stresses in each functional, in the DFT code (8 atoms): 270 s on 16 vCPUs (AMD EPYC).", "r²SCAN relaxation of the clean face in the DFT code (13 atoms): 11 s on 16 vCPUs (AMD EPYC).", "r²SCAN relaxation, 55 runs (77 to 156 atoms): 9 to 25 s each on one H100.", "r²SCAN single point, with a search for lower electronic states, in the DFT code, 61 runs (77 to 156 atoms): 22 to 100 s each on one H100.", "PBEsol single point, with a search for lower electronic states, in the DFT code, 61 runs (77 to 156 atoms): 14 to 37 s each on one H100.", "RPBE single point, with a search for lower electronic states, in the DFT code, 61 runs (77 to 156 atoms): 14 to 36 s each on one H100.", "r²SCAN vibrations in the DFT code, 3 runs (78 to 156 atoms): 40 to 116 s each on one H100.", "search for forms and paths on a learned potential, 3 runs (77 to 155 atoms): 944 to 7,300 s each on 16 vCPUs (AMD EPYC).", "r²SCAN single points on proposed structures in the DFT code, 22 runs (77 to 155 atoms): 13 to 35 s each on one H100.", "r²SCAN climbing-image elastic band in the DFT code, 11 runs (77 to 155 atoms): 227 to 6,851 s each on 16 vCPUs (AMD EPYC, AMD EPYC 9R45, Intel Xeon, Intel Xeon 6975P-C).", "r²SCAN climbing-image elastic band in the DFT code, 41 runs (77 to 155 atoms): 27 to 194 s each on one H100.", "r²SCAN vibrations, for some of the atoms, in the DFT code, 59 runs (77 to 155 atoms): 72 to 336 s each on one H100.", "search for forms and paths on a learned potential (155 atoms): 6,831 s on 32 vCPUs (AMD EPYC)."]}